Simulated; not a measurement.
{"formula": "V2O(PO4)", "space_group": "I4_1/amd", "property": "electric field gradients and quadrupole couplings", "method": {"name": "r²SCAN+U (U = 1 eV on V)", "program": "dft", "known_error": "In our tests on 74 crystals, none a known magnet or with a U, 83 quadrupole couplings lay typically 10% from the measured ones, but small ones can be far off, and in four salts with nearly degenerate d orbitals Fe's Mössbauer splittings were mostly 1.6 to 3 times too large."}, "notes": ["The gradients are for atoms at rest. Vzz is the tensor's principal value of largest size. A coupling is the size of eQVzz/h, for the isotope's tabulated quadrupole moment Q (Stone, IAEA, INDC(NDS)-0833, 2021). A site's number counts its element's sites in the structure's order.", "The gradients are those of the magnetic state, whose order, uneven filling of the orbitals or slight distortion can give a site a gradient or an asymmetry that the structure's symmetry forbids. Where it makes a site's atoms differ, the largest is given. An NQR line leaves out the hyperfine field of that order, which would split it.", "The remaining notes are on the crystal's structure and ground state.", "r²SCAN+U can choose the wrong magnetic order, or give one to a crystal that really has none."], "caution": "Some of these results are doubtful; see the notes after them.", "structure": {"origin_choice": 2, "cell": {"a": 5.402, "c": 12.373}, "sites": [["V", "8c", 0, 0, 0], ["P", "4b", 0, 0.25, 0.375], ["O", "4a", 0, 0.75, 0.125], ["O", "16h", 0, 0.0118, 0.3076]], "relaxed_in": "r²SCAN+U (U = 1 eV on V)", "starting_structure": "a calculated one from the Materials Project"}, "values": {"sites": {"V": {"Vzz_1e21_V_per_m2": 4.58, "asymmetry": 0.52, "Vzz_axis": "at 73° to its shortest bond (to O)", "isotope": "51V", "quadrupole_coupling_size_MHz": 5.75, "highest_NQR_line_MHz": 1.2}, "P": {"Vzz_1e21_V_per_m2": 1.12, "asymmetry": 0.0}, "O1": {"Vzz_1e21_V_per_m2": 2.85, "asymmetry": 0.0, "isotope": "17O", "quadrupole_coupling_size_MHz": 1.77, "highest_NQR_line_MHz": 0.53}, "O2": {"Vzz_1e21_V_per_m2": 9.93, "asymmetry": 0.36, "isotope": "17O", "quadrupole_coupling_size_MHz": 6.14, "highest_NQR_line_MHz": 1.8}}}, "ground_state": {"method": "r²SCAN+U", "program": "dft", "energy_above_hull_meV_per_atom": 0, "magnetic_order": "ferromagnetic"}, "notes_on_the_results": {"notes": ["By Löwdin's projections, V's d orbitals hold 3.38 electrons, and dxy + dx²−y² − (dxz + dyz)/2 − dz² is +0.21, with z along the axis of Vzz. These counts move charge from anions to cations, so they compare only between sites with like neighbours, and to about 0.03 electron. A positive imbalance makes Vzz more positive, but uneven p orbitals, which aren't counted, often outweigh it.", "At P, O1 and O2, a coarser mesh of k-points may change the gradient by up to a quarter, or by 0.04 × 10²¹ V/m² where it is small.", "The remaining notes are on the crystal's structure and ground state.", "The electrons with a U may settle in several states, and this is the lowest that a search found in this cell.", "The crystal comes out as a metal with its U, which suits insulators: a U favours moments, and an order of charges or orbitals that would open a gap can be missed."]}, "run_times": {"this_property": ["r²SCAN+U single point with electric field gradients, 2 runs (16 atoms, spin-polarised): 39 s (1,152 k-points) and 39 s (512 k-points) on 16 vCPUs.", "r²SCAN+U single point (16 atoms, 512 k-points, spin-polarised): 26 s on 16 vCPUs (AMD EPYC).", "Together these used 28 vCPU-minutes."]}}